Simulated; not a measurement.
{"formula": "Sr4V4O11", "space_group": "Pm", "property": "electric field gradients and quadrupole couplings", "method": {"name": "r²SCAN+U (U = 1 eV on V)", "program": "dft", "known_error": "In our tests on 74 crystals, none a known magnet or with a U, 83 quadrupole couplings lay typically 10% from the measured ones, but small ones can be far off, and in four salts with nearly degenerate d orbitals Fe's Mössbauer splittings were mostly 1.6 to 3 times too large."}, "notes": ["The gradients are for atoms at rest. Vzz is the tensor's principal value of largest size. A coupling is the size of eQVzz/h, for the isotope's tabulated quadrupole moment Q (Stone, IAEA, INDC(NDS)-0833, 2021). A site's number counts its element's sites in the structure's order.", "The gradients are those of the magnetic state, whose order, uneven filling of the orbitals or slight distortion can give a site a gradient or an asymmetry that the structure's symmetry forbids. Where it makes a site's atoms differ, the largest is given. An NQR line leaves out the hyperfine field of that order, which would split it.", "The remaining notes are on the crystal's structure and ground state.", "In our tests on oxides, the gap in r²SCAN with a U missed measured ones by 0.5 eV on average, and was about as often too wide as too narrow.", "r²SCAN+U can choose the wrong magnetic order, or give one to a crystal that really has none."], "caution": "Some of these results are doubtful; see the notes after them.", "values": {"sites": {"Sr1": {"Vzz_1e21_V_per_m2": 2.66, "asymmetry": 0.8, "isotope": "87Sr", "quadrupole_coupling_size_MHz": 19.6, "highest_NQR_line_MHz": 3.1}, "Sr2": {"Vzz_1e21_V_per_m2": 3.85, "asymmetry": 0.89, "isotope": "87Sr", "quadrupole_coupling_size_MHz": 28.4, "highest_NQR_line_MHz": 4.41}, "V1": {"Vzz_1e21_V_per_m2": -1.4, "asymmetry": 0.43, "Vzz_axis": "along b (towards a neighbouring O)", "isotope": "51V", "quadrupole_coupling_size_MHz": 1.77, "highest_NQR_line_MHz": 0.371}, "V2": {"Vzz_1e21_V_per_m2": 6.19, "asymmetry": 0.14, "Vzz_axis": "along b (towards a neighbouring O)", "isotope": "51V", "quadrupole_coupling_size_MHz": 7.79, "highest_NQR_line_MHz": 1.66}, "V3": {"Vzz_1e21_V_per_m2": 2.85, "asymmetry": 0.02, "Vzz_axis": "at 15° to its shortest bond (to O)", "isotope": "51V", "quadrupole_coupling_size_MHz": 3.58, "highest_NQR_line_MHz": 0.767}, "V4": {"Vzz_1e21_V_per_m2": 1.26, "asymmetry": 0.09, "Vzz_axis": "at 57° to its shortest bond (to O)", "isotope": "51V", "quadrupole_coupling_size_MHz": 1.59, "highest_NQR_line_MHz": 0.34}, "O1": {"Vzz_1e21_V_per_m2": 4.04, "asymmetry": 0.57, "isotope": "17O", "quadrupole_coupling_size_MHz": 2.5, "highest_NQR_line_MHz": 0.711}, "O2": {"Vzz_1e21_V_per_m2": 3.62, "asymmetry": 0.43, "isotope": "17O", "quadrupole_coupling_size_MHz": 2.24, "highest_NQR_line_MHz": 0.65}, "O3": {"Vzz_1e21_V_per_m2": 3.97, "asymmetry": 0.45, "isotope": "17O", "quadrupole_coupling_size_MHz": 2.46, "highest_NQR_line_MHz": 0.711}, "O4": {"Vzz_1e21_V_per_m2": 3.17, "asymmetry": 0.24, "isotope": "17O", "quadrupole_coupling_size_MHz": 1.96, "highest_NQR_line_MHz": 0.582}, "O5": {"Vzz_1e21_V_per_m2": 4.99, "asymmetry": 0.89, "isotope": "17O", "quadrupole_coupling_size_MHz": 3.09, "highest_NQR_line_MHz": 0.833}, "O6": {"Vzz_1e21_V_per_m2": 4.05, "asymmetry": 0.09, "isotope": "17O", "quadrupole_coupling_size_MHz": 2.51, "highest_NQR_line_MHz": 0.751}, "O7": {"Vzz_1e21_V_per_m2": 3.26, "asymmetry": 1.0, "isotope": "17O", "quadrupole_coupling_size_MHz": 2.02, "highest_NQR_line_MHz": 0.534}, "O8": {"Vzz_1e21_V_per_m2": 3.94, "asymmetry": 0.65, "isotope": "17O", "quadrupole_coupling_size_MHz": 2.44, "highest_NQR_line_MHz": 0.684}, "O9": {"Vzz_1e21_V_per_m2": 2.87, "asymmetry": 0.56, "isotope": "17O", "quadrupole_coupling_size_MHz": 1.78, "highest_NQR_line_MHz": 0.507}}}, "structure": {"cell": {"a": 5.548, "b": 7.708, "c": 5.529, "beta": 90.72}, "sites": [["Sr", "2c", 0, 0.2295, 0], ["Sr", "2c", 0.4829, 0.2366, 0.5016], ["V", "1a", 0.506, 0, 0.9948], ["V", "1a", 0.9897, 0, 0.5014], ["V", "1b", 0.4586, 0.5, 0.0162], ["V", "1b", 0.9864, 0.5, 0.4824], ["O", "1a", 0.2489, 0, 0.2494], ["O", "1a", 0.2424, 0, 0.7568], ["O", "1a", 0.7413, 0, 0.7447], ["O", "1a", 0.7486, 0, 0.2451], ["O", "1b", 0.1974, 0.5, 0.2078], ["O", "1b", 0.2658, 0.5, 0.7266], ["O", "1b", 0.6924, 0.5, 0.3206], ["O", "2c", 0.5325, 0.2718, 0.98], ["O", "2c", 0.9871, 0.2478, 0.5087]], "relaxed_in": "r²SCAN+U (U = 1 eV on V)", "starting_structure": "a calculated one from the Open Quantum Materials Database"}, "ground_state": {"method": "r²SCAN+U", "program": "dft", "energy_above_hull_meV_per_atom": 31, "magnetic_order": "ferromagnetic", "kind_of_order_is_decided_in_this_method": false}, "notes_on_the_results": {"notes": ["By Löwdin's projections, V1's d orbitals hold 3.29 electrons, and dxy + dx²−y² − (dxz + dyz)/2 − dz² is −0.48, with z along the axis of Vzz; V2's d orbitals hold 3.22 electrons, and dxy + dx²−y² − (dxz + dyz)/2 − dz² is +0.51, with z along the axis of Vzz; V3's d orbitals hold 3.27 electrons, and dxy + dx²−y² − (dxz + dyz)/2 − dz² is −0.24, with z along the axis of Vzz. These counts move charge from anions to cations, so they compare only between sites with like neighbours, and to about 0.03 electron. A positive imbalance makes Vzz more positive, but uneven p orbitals, which aren't counted, often outweigh it.", "Where the asymmetry is near 1, Vzz's sign and axis say little.", "The remaining notes are on the crystal's structure and ground state.", "The magnetic order is undecided, since the runs disagree on how the lowest states rank.", "The electrons with a U may settle in several states, and this is the lowest that a search found in this cell."]}, "run_times": {"this_property": ["r²SCAN+U single point with electric field gradients (19 atoms, 150 k-points, spin-polarised): 33 s on 16 vCPUs (AMD EPYC).", "r²SCAN+U single point (19 atoms, 150 k-points, spin-polarised): 36 s on 16 vCPUs (AMD EPYC).", "Together these used 18 vCPU-minutes."]}}